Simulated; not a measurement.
{"material": "amorphous SiO₂/largely crystalline HfO₂ with an oxide layer of 50% In and 50% Nd", "family": "dipole layers between amorphous silica and largely crystalline hafnia", "design": {"dopant": "Nd", "codopant": "In", "share": 50}, "added_cations_1e14_per_cm2": {"In": 3.63, "Nd": 3.63}, "method": "Learned potentials made this structure. NEP89 quenched the two films, and PET-MAD relaxed them, and then, with every mass set to 25 u, melted the middle of the stack at 5000 K, held it at 3200 K for 4.5 ps, cooled it to 1400 K in 9 ps and then to 100 K, and relaxed it. r²SCAN in our DFT code at 500 eV (PAW, Γ point, dipole correction) then relaxed it for up to 12 steps, towards 0.12 eV/Å. Atoms tagged 0 stayed where the potentials put them, and those tagged 2 moved as one body. The undoped stacks' and crystalline oxides' values were calculated beforehand in our DFT code, with the same PAW files. A threshold shift is the vacuum step of a blank, which is the same stack with a layer of HfO₂, less this stack's. The learned potential is poor for open 4f shells, so it melted La in place of Nd, and only the DFT relaxation tells the two apart. There Nd is trivalent, with its 4f electrons held in the core, so their levels are left out of the gap.", "check_against_measurements": "This method missed its check: for six elements, differences between mean shifts were 0.32 V off, where 0.25 was allowed and predicting no change gives 0.44. That supports a large change's direction, and not its size. The other quantities are unchecked. No measured shift was compared for In. No measured shift was compared for Nd.", "limits": "There is no silicon channel, gate metal or fixed charge, and the layer was put at the interface by hand. The potentials have no explicit long-range electrostatics. PET-MAD's energies favour large dipoles more than r²SCAN's do, so it probably exaggerates differences between layers. The slab's free faces can set its gap. The melt's height is fixed by an assumed volume for each oxide, which the added thickness mostly repeats.", "note": "This is one small glass. Its step scatters from glass to glass by 0.6 to 1.2 V, depending on the layer, so only the mean of many is a prediction. A state's shares are as our DFT code divides it among the atoms, and another division would give other shares.", "caution": "Some of these results are doubtful; see the notes after them.", "zero_of_the_shifts": "The blank only adds HfO₂ to HfO₂, which should shift nothing, yet its vacuum step lies 0.26 ± 0.05 V from that of the stack with no layer, for an unknown cause. So the zero of these shifts is unsure by about that much, and those from the blank were mostly more negative than the measured ones.", "threshold_shift_of_all_cells_V": {"mean": -0.443, "standard_error": 0.072, "cells": 127, "mean_from_the_stack_with_no_layer": -0.181}, "r2SCAN": {"vacuum_step_hafnia_less_silica_eV": -0.641, "slab_gap_eV": 3.647, "highest_filled_state_shares": {"Si": 0.0, "O": 0.95, "Hf": 0.05, "Nd": 0.0, "In": 0.0}, "lowest_empty_state_shares": {"Si": 0.04, "O": 0.57, "Hf": 0.07, "Nd": 0.02, "In": 0.3}, "threshold_shift_V": -1.441, "largest_force_left_eV_per_angstrom": 1.296, "dopants": {"In": {"effective_coordination_number": 5.16, "oxygen_bond_angstrom": 2.157, "share_of_its_oxygens_on_Si": 0.47, "share_of_its_oxygens_on_Hf": 0.53}, "Nd": {"effective_coordination_number": 5.08, "oxygen_bond_angstrom": 2.383, "share_of_its_oxygens_on_Si": 0.45, "share_of_its_oxygens_on_Hf": 0.64}}, "Si_O_Si_bridges": 40, "oxygens_on_one_Si": 16, "O_O_bonds": 0}, "structure_from_the_learned_potentials": {"cell_angstrom": [10.5, 10.5, 29.0], "elements": "Si Si Si O O Si O Si O O O O O Si O Si O Si O O O Si O O Si O O O O O Si Si Si O Si Si O Si O O O O Si O Si O O O O O Si Si O O O Si Si O O O Si O O Si O O O O O O O O Hf O O O Hf O O O O O O O O O O O Hf Hf O O O O Hf O Hf Hf Hf Hf Hf O O O O Hf O Hf O Hf Hf O O O O Hf O O Hf O Hf Hf Hf O O Hf Hf O Hf Hf O O O O Hf O O O O O O O O O Nd O O O O O Nd Nd O O O O O In Nd In In O In O", "tags": "10000010011110101010001000001111110011000001101000111111111011110110100012221221221222211111122111212121121212221121112221122111221221211122122111111111111111111111", "positions_angstrom": [[4.255, 6.25, 11.811], [4.351, 6.326, 8.79], [2.448, 8.462, 7.941], [2.838, 4.144, 6.101], [7.627, 9.33, 5.243], [5.653, 1.527, 7.691], [5.213, 0.676, 9.016], [7.677, 0.293, 5.938], [6.146, 0.677, 6.371], [3.381, 5.045, 12.488], [8.208, 4.991, 11.995], [3.782, 6.299, 10.28], [3.661, 7.61, 12.514], [7.079, 5.138, 6.044], [10.121, 8.494, 14.503], [1.261, 4.443, 6.351], [1.229, 3.473, 10.301], [0.442, 7.311, 6.292], [4.18, 9.984, 13.659], [1.574, 8.473, 6.558], [0.241, 3.421, 5.55], [9.214, 2.897, 5.866], [9.305, 3.979, 9.8], [8.537, 1.519, 5.207], [8.112, 7.9, 5.874], [5.745, 7.101, 8.632], [7.882, 7.853, 7.494], [10.353, 6.924, 7.743], [2.869, 1.498, 9.597], [0.784, 0.71, 10.771], [0.142, 7.534, 9.254], [1.787, 2.005, 10.69], [7.465, 6.39, 11.607], [0.31, 6.086, 10.071], [7.291, 6.694, 8.484], [4.309, 4.074, 6.78], [9.164, 10.25, 11.897], [9.868, 10.388, 10.479], [3.362, 9.729, 8.289], [4.557, 2.524, 7.092], [8.149, 4.062, 5.482], [8.451, 0.153, 7.356], [8.473, 1.536, 8.224], [9.807, 8.839, 9.823], [3.774, 0.164, 9.546], [7.405, 5.312, 7.635], [1.579, 8.26, 9.278], [3.285, 7.091, 7.856], [7.002, 2.208, 8.294], [9.685, 7.836, 5.439], [3.326, 9.287, 12.495], [8.553, 3.554, 11.194], [7.842, 6.65, 10.014], [1.87, 4.381, 16.814], [7.218, 2.708, 11.062], [7.465, 0.045, 15.504], [3.113, 3.472, 13.103], [9.069, 1.001, 9.613], [2.577, 2.308, 12.065], [4.376, 4.826, 8.214], [3.202, 4.486, 17.78], [5.86, 6.187, 11.837], [4.565, 2.918, 13.53], [0.316, 4.504, 9.46], [0.984, 4.418, 7.971], [1.971, 3.726, 14.19], [3.81, 9.905, 11.006], [9.368, 2.627, 7.464], [3.07, 3.262, 18.873], [7.318, 6.586, 5.309], [1.026, 5.926, 5.713], [5.529, 4.662, 5.854], [3.921, 9.85, 19.161], [3.894, 6.424, 21.97], [6.381, 1.178, 23.73], [3.894, 9.924, 21.972], [8.898, 2.439, 17.344], [6.424, 6.425, 21.773], [1.176, 6.42, 21.794], [9.313, 4.488, 17.086], [6.38, 4.676, 23.727], [3.582, 1.17, 23.79], [5.055, 0.909, 20.093], [8.821, 8.172, 23.793], [1.136, 4.671, 23.75], [6.381, 8.181, 23.723], [9.15, 2.917, 21.978], [7.093, 3.061, 14.149], [0.837, 9.89, 19.654], [8.348, 7.48, 14.654], [5.297, 4.922, 20.133], [7.655, 8.28, 19.435], [3.506, 1.807, 16.03], [6.423, 9.931, 21.769], [2.433, 6.422, 23.373], [3.154, 5.862, 18.627], [9.193, 7.362, 18.661], [8.856, 3.903, 14.078], [10.268, 1.169, 22.273], [0.991, 9.002, 16.278], [7.674, 9.922, 23.358], [6.016, 0.8, 15.262], [1.178, 9.922, 21.792], [0.686, 4.621, 19.985], [9.878, 2.732, 15.297], [2.432, 2.92, 23.373], [0.961, 0.261, 15.233], [10.265, 4.669, 22.276], [10.361, 9.307, 17.915], [7.674, 6.422, 23.36], [2.433, 9.922, 23.374], [9.15, 9.92, 21.976], [10.415, 8.009, 20.197], [2.348, 0.673, 19.375], [6.425, 2.92, 21.77], [1.261, 2.68, 19.586], [0.592, 6.666, 18.062], [10.415, 1.124, 20.192], [7.673, 2.919, 23.359], [3.581, 8.172, 23.789], [5.012, 4.674, 22.254], [6.157, 6.689, 19.546], [7.385, 5.385, 16.926], [1.178, 2.916, 21.791], [3.896, 2.923, 21.974], [0.333, 5.591, 16.376], [1.676, 6.518, 19.74], [5.03, 8.319, 20.084], [5.011, 8.175, 22.252], [5.013, 1.174, 22.253], [8.288, 0.498, 14.189], [1.137, 8.173, 23.75], [8.82, 4.669, 23.791], [6.977, 3.381, 16.913], [10.266, 8.172, 22.275], [5.97, 6.568, 17.606], [2.374, 8.482, 19.626], [10.054, 5.661, 14.429], [1.137, 1.173, 23.75], [8.823, 1.168, 23.792], [0.392, 2.252, 17.807], [9.151, 6.421, 21.981], [3.58, 4.673, 23.788], [1.55, 7.141, 15.531], [6.481, 1.393, 12.728], [4.588, 4.252, 17.004], [7.494, 5.629, 14.932], [8.041, 7.46, 12.64], [5.269, 10.168, 17.754], [1.72, 9.2, 12.751], [7.18, 10.452, 19.362], [1.225, 6.89, 13.317], [8.951, 7.018, 16.649], [8.167, 0.554, 16.869], [2.756, 9.426, 17.038], [9.498, 2.971, 12.396], [7.932, 2.135, 19.05], [5.314, 2.923, 15.507], [5.672, 2.998, 19.123], [4.196, 10.359, 15.825], [10.24, 10.43, 13.593], [8.008, 5.777, 18.988], [1.49, 2.334, 15.788], [7.24, 8.935, 15.4]]}, "structure_after_r2SCAN": {"cell_angstrom": [10.5, 10.5, 29.0], "elements": "Si Si Si O O Si O Si O O O O O Si O Si O Si O O O Si O O Si O O O O O Si Si Si O Si Si O Si O O O O Si O Si O O O O O Si Si O O O Si Si O O O Si O O Si O O O O O O O O Hf O O O Hf O O O O O O O O O O O Hf Hf O O O O Hf O Hf Hf Hf Hf Hf O O O O Hf O Hf O Hf Hf O O O O Hf O O Hf O Hf Hf Hf O O Hf Hf O Hf Hf O O O O Hf O O O O O O O O O Nd O O O O O Nd Nd O O O O O In Nd In In O In O", "tags": "10000010011110101010001000001111110011000001101000111111111011110110100012221221221222211111122111212121121212221121112221122111221221211122122111111111111111111111", "positions_angstrom": [[4.28, 6.217, 11.808], [4.351, 6.326, 8.79], [2.448, 8.462, 7.941], [2.838, 4.144, 6.101], [7.627, 9.33, 5.243], [5.653, 1.527, 7.691], [5.289, 0.596, 8.965], [7.677, 0.293, 5.938], [6.146, 0.677, 6.371], [3.395, 5.014, 12.466], [8.182, 4.899, 11.972], [3.784, 6.296, 10.281], [3.708, 7.59, 12.499], [7.079, 5.138, 6.044], [10.242, 8.585, 14.3], [1.261, 4.443, 6.351], [1.353, 3.514, 10.278], [0.442, 7.311, 6.292], [4.478, 9.972, 13.544], [1.574, 8.473, 6.558], [0.241, 3.421, 5.55], [9.214, 2.897, 5.866], [9.368, 3.932, 9.811], [8.537, 1.519, 5.207], [8.112, 7.9, 5.874], [5.745, 7.101, 8.632], [7.882, 7.853, 7.494], [10.353, 6.924, 7.743], [3.064, 1.549, 9.643], [0.904, 0.748, 10.54], [0.145, 7.531, 9.246], [1.894, 2.035, 10.656], [7.493, 6.313, 11.581], [0.331, 6.092, 10.085], [7.291, 6.694, 8.484], [4.309, 4.074, 6.78], [9.496, 10.224, 11.931], [9.982, 10.409, 10.436], [3.362, 9.729, 8.289], [4.557, 2.524, 7.092], [8.149, 4.062, 5.482], [8.451, 0.153, 7.356], [8.473, 1.536, 8.224], [9.829, 8.85, 9.783], [3.855, 0.145, 9.53], [7.405, 5.312, 7.635], [1.594, 8.238, 9.285], [3.285, 7.091, 7.856], [7.002, 2.208, 8.294], [9.685, 7.836, 5.439], [3.511, 9.292, 12.452], [8.619, 3.476, 11.208], [7.868, 6.604, 9.992], [2.183, 4.295, 16.766], [7.344, 2.536, 11.091], [7.498, -0.182, 15.442], [3.182, 3.458, 13.107], [9.071, 0.972, 9.607], [2.577, 2.303, 12.096], [4.376, 4.826, 8.214], [3.517, 4.347, 17.718], [5.882, 6.136, 11.814], [4.666, 2.919, 13.47], [0.355, 4.497, 9.475], [0.984, 4.418, 7.971], [2.081, 3.677, 14.252], [3.978, 9.856, 10.95], [9.368, 2.627, 7.464], [3.409, 3.112, 18.799], [7.318, 6.586, 5.309], [1.026, 5.926, 5.713], [5.529, 4.662, 5.854], [4.307, 9.698, 19.174], [4.363, 6.278, 21.839], [6.85, 1.031, 23.598], [4.363, 9.777, 21.841], [9.136, 2.217, 17.091], [6.892, 6.278, 21.641], [1.645, 6.274, 21.662], [9.638, 4.243, 16.412], [6.849, 4.529, 23.596], [4.051, 1.024, 23.659], [5.476, 0.773, 19.979], [9.29, 8.025, 23.662], [1.604, 4.524, 23.618], [6.85, 8.034, 23.591], [9.619, 2.771, 21.847], [7.269, 2.952, 14.182], [1.224, 9.746, 19.517], [8.523, 7.444, 14.531], [5.779, 4.779, 20.003], [8.097, 8.134, 19.324], [3.708, 1.699, 15.964], [6.892, 9.785, 21.637], [2.902, 6.275, 23.242], [3.526, 5.716, 18.568], [9.63, 7.316, 18.435], [9.044, 3.859, 14.081], [10.737, 1.022, 22.142], [1.206, 8.869, 16.094], [8.143, 9.776, 23.226], [6.116, 0.712, 15.317], [1.646, 9.776, 21.661], [1.008, 4.484, 19.881], [10.007, 2.247, 14.977], [2.901, 2.773, 23.242], [1.271, 0.159, 15.215], [10.734, 4.522, 22.144], [10.67, 9.159, 17.807], [8.142, 6.275, 23.229], [2.901, 9.775, 23.242], [9.619, 9.774, 21.845], [10.84, 7.826, 20.038], [2.726, 0.514, 19.186], [6.894, 2.774, 21.639], [1.589, 2.565, 19.462], [0.96, 6.455, 17.848], [10.834, 0.978, 20.062], [8.142, 2.772, 23.228], [4.05, 8.025, 23.658], [5.481, 4.527, 22.122], [6.645, 6.549, 19.444], [7.739, 5.265, 16.804], [1.647, 2.769, 21.66], [4.365, 2.776, 21.843], [0.735, 5.518, 16.042], [2.013, 6.387, 19.592], [5.497, 8.162, 19.979], [5.48, 8.029, 22.12], [5.482, 1.027, 22.122], [8.116, 0.196, 13.993], [1.606, 8.026, 23.619], [9.288, 4.522, 23.66], [7.291, 3.287, 16.896], [10.735, 8.025, 22.144], [6.341, 6.424, 17.523], [2.773, 8.329, 19.534], [10.241, 5.654, 14.132], [1.606, 1.027, 23.619], [9.292, 1.022, 23.66], [0.628, 2.162, 17.661], [9.62, 6.274, 21.85], [4.049, 4.526, 23.657], [1.743, 7.071, 15.192], [6.474, 1.329, 12.765], [4.909, 4.113, 16.95], [7.673, 5.61, 14.813], [8.092, 7.427, 12.552], [5.533, 9.966, 17.683], [1.92, 9.349, 12.692], [7.481, 10.269, 19.201], [1.157, 7.155, 12.982], [9.355, 6.906, 16.434], [8.402, 0.31, 16.708], [2.973, 9.163, 16.838], [9.654, 2.967, 12.364], [8.28, 1.894, 18.85], [5.489, 2.842, 15.435], [6.03, 2.854, 19.011], [4.345, 10.237, 15.78], [10.285, 10.83, 13.74], [8.507, 5.639, 18.741], [1.701, 2.207, 15.747], [7.247, 8.704, 15.431]]}, "notes_on_the_results": {"known_limit": "Where our DFT code holds a lanthanide's 4f shell in the core, it uses pslibrary's PAW files with an added f projector. That projector was set by agreement with VASP, so a repeat in VASP isn't wholly independent. "}, "run_times": ["melt and quench of 2 cells with the learned potential PET-MAD, 64 runs (164 atoms): 2,757 to 4,960 s each on 4 vCPUs (AMD EPYC, Intel Xeon).", "r²SCAN relaxation in our DFT code, 127 runs (164 atoms): 118 to 1,465 s each on 16 vCPUs (AMD EPYC, Intel Xeon).", "HSE06 single point in our DFT code, 4 runs (164 atoms): 840 to 1,235 s each on 16 vCPUs (Intel Xeon)."]}